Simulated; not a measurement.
{"formula": "BaLaBiNiO6", "space_group": "P1", "property": "surface energy and band edges", "of": {"face": "(1 0 0)", "terminations": ["LaO2, with O at 0.23 Å beneath it as cut", "Ni, with 2 O at 0.95 Å beneath it as cut"]}, "method": {"name": "r²SCAN+U (U = 2.4 eV on Ni) on a slab", "program": "dft"}, "notes": ["The cut breaks 10.3 Ba–O (2.78 to 3.12 Å), 10.3 Ni–O (2.08 to 2.11 Å) and 6.8 La–O (2.53 to 2.59 Å) bonds per nm², besides 3.4 La–O (3.35 Å) contacts, for the two new faces together.", "The slab's two sides differ, so its energy and stress are their means, and any pair of numbers is in the order of the terminations.", "With a U, the d or f electrons at a face may have several states, and no other was sought.", "The slab is bare and stoichiometric. A learned potential (PET-OMat) chose its cut.", "The values leave out spin–orbit coupling.", "The remaining notes are on the crystal's structure and ground state.", "In our tests on oxides of divalent Mn or Ni, the gap in r²SCAN with a U was mostly too narrow, by up to 1.8 eV.", "r²SCAN+U can choose the wrong magnetic order, or give one to a crystal that really has none."], "caution": "Some of these results are doubtful; see the notes after them.", "structure": {"cell": {"a": 5.783, "b": 5.785, "c": 5.802, "alpha": 119.53, "beta": 119.63, "gamma": 90.36}, "sites": [["Ba", "1a", 0, 0, 0], ["La", "1a", 0.4877, 0.5181, 0.0034], ["Bi", "1a", 0.7516, 0.2515, 0.5027], ["Ni", "1a", 0.2499, 0.7521, 0.5026], ["O", "1a", 0.0493, 0.4485, 0.4939], ["O", "1a", 0.0517, 0.5197, 0.0062], ["O", "1a", 0.4772, 0.9534, 0.9995], ["O", "1a", 0.4914, 0.0972, 0.5899], ["O", "1a", 0.5337, 0.5333, 0.4648], ["O", "1a", 0.9302, 0.9258, 0.462]], "relaxed_in": "r²SCAN+U (U = 2.4 eV on Ni)", "starting_structure": "a calculated one from the Alexandria database", "slab": {"atoms": 100, "thickness_A": 23.7, "surface_cell": {"a": 5.78, "b": 10.1, "gamma": 89.6}}}, "values": {"mean_surface_energy_J_per_m2": null, "ionisation_energy_eV": null, "electron_affinity_eV": null}, "ground_state": {"method": "r²SCAN+U", "program": "dft", "energy_above_hull_meV_per_atom": 33, "magnetic_order": "antiferromagnetic"}, "notes_on_the_results": {"notes": ["As cut, the slab has an electric field inside, from a polar cut or from charge that passes between its sides, and it wasn't relaxed. Another termination of this face needn't have one. Such a field tilts a slab's levels, and makes its energy depend on its thickness. So its figures are unreliable, and none is given as a value.", "The remaining notes are on the crystal's structure and ground state.", "The crystal's relaxation began in space group Cm with 10 atoms in the primitive cell, and didn't keep that symmetry."], "on_the_method": {"known_error": "None applies, since it gives no value."}}, "run_times": {"this_property": ["The learned potential PET-OMat, first guess at the structure, which DFT may not use (20 atoms): 8 s on 4 vCPUs (AMD EPYC).", "The learned potential PET-OMat, screening and relaxations of candidate slabs, 6 runs (at most 96 atoms): from 53 s (1 face) to 4.3 min (12 faces) on 16 vCPUs (AMD EPYC), summing to 11 min.", "r²SCAN+U single point, 29 runs (spin-polarised): from 11 s (20 atoms, 48 k-points) to 16 min (100 atoms, 49 k-points, cell with vacuum) on 16 vCPUs, summing to 1.9 h.", "r²SCAN+U single point, 9 runs (spin-polarised, cell with vacuum): from 7.0 min (120 atoms, 50 k-points) to 31 min (100 atoms, 60 k-points) on 32 vCPUs, summing to 3.0 h.", "r²SCAN+U relaxation in a fixed cell, 6 runs (spin-polarised, cell with vacuum): from 1.8 min (60 atoms, 6 k-points, 7 steps) to 25 min (80 atoms, 28 k-points, 5 steps) on 16 vCPUs (Intel Xeon), summing to 57 min.", "r²SCAN+U relaxation in a fixed cell, 2 runs (28 k-points, spin-polarised, cell with vacuum): 15 min (100 atoms, 4 steps) and 17 min (120 atoms, 7 steps) on 32 vCPUs (Intel Xeon).", "r²SCAN+U single point with band energies (100 atoms, 60 k-points, bands at 22 k-points, spin-polarised, cell with vacuum): 45 min on 32 vCPUs (Intel Xeon).", "r²SCAN+U single point with band energies (20 atoms, 24 k-points, bands at 1 k-point, spin-polarised): 41 s on 4 vCPUs (Intel Xeon).", "r²SCAN+U single point with band energies (100 atoms, 15 k-points, bands at 22 k-points, spin-polarised, cell with vacuum): 16 min on 16 vCPUs (Intel Xeon).", "HSE06 single point with band energies (20 atoms, 24 k-points, bands at 1 k-point, spin-polarised): 54 s on 16 vCPUs (Intel Xeon).", "HSE06 single point (60 atoms, 8 k-points, spin-polarised, cell with vacuum): 8.8 min on 16 vCPUs (AMD EPYC).", "HSE06 single point (80 atoms, 8 k-points, spin-polarised, cell with vacuum): 19 min on 32 vCPUs (Intel Xeon).", "Together these used 201 vCPU-hours.", "These runs were for 8 cuts of its faces together."]}}